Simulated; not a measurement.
{"subject": "A step of wet etching: the Si–O bond of Si(C(CH₃)₃)(OH)₂–OSiH₃, attacked in water by HF₂⁻, with 3 further water molecules", "context": "The cluster is a free molecule that stands for one site of a low-k film or a silane's monolayer, with no lattice to hold it. The etchant is met in buffered and dilute HF. Clusters and etchants are crossed systematically, so this needn't be a workable etch, and one step's rate isn't a film's etch rate.", "cluster_smiles": "CC(C)(C)[Si:1](O)(O)[O:2][SiH3]", "etchant_smiles": "[F-:3].F", "numbered_atoms": "1 is the centre, 2 leaves it, and 3 or an atom like it attacks. Protons on N, O, S and halogens are free to move, so the names are of the starting forms.", "total_charge": -1, "method": {"search": "A learned potential (OrbMol-v2), with a correction for the solvent that we fitted to DFT, searched at random for the complexes, intermediates and saddles, with protons passing directly or by way of the other molecules. It kept only paths on which the named etchant breaks the named bond, though a water may bind the centre too, and which leave the cluster's other bonds whole. So an attack by another of the molecules, on another bond or on a capping group may be faster. Most of that search ran on a quicker network that we taught to copy the potential, which then refined the lowest. All structures are closed shells, so no path by way of radicals, or of the solid's own electrons and holes, was searched.", "structures_and_vibrations": "B3LYP-D4 in PySCF, in a C-PCM continuum of water with SMD's radii (but at least 2 Å for metals), then converged the lowest candidates, followed each saddle downhill to both its ends by relaxations in short steps, and gave the vibrations, by differences of its forces. Its basis is def2-SVP on H to F, and def2-TZVP on heavier atoms without the main groups' f functions, with diffuse functions on N, chalcogens and halogens. Every structure, vibration and energy here is from DFT or beyond. ", "energies": "Final energies are single points by PySCF, in the def2-TZVPD basis with density fitting, in SMD's continuum of water at 25 °C, with SMD18's radii for Br and I and at least 2 Å for each metal. Elements past Kr have def2's scalar-relativistic core potentials, and there is no other relativity, no spin–orbit coupling and no counterpoise correction. The second continuum is C-PCM, with 1.2 times the van der Waals radii (1.32 Å for H, and at least 2.4 Å for metals) and no surface tensions. The values in a vacuum are on the same structures. There most ions with two or more negative charges don't bind their last electrons, which only the basis holds in. CCSD(T) is a composite estimate of its basis limit in a vacuum, with ωB97M-V's solvation energy added: Hartree–Fock in quadruple zeta, MP2's correlation extrapolated from triple and quadruple zeta (both by PySCF), and Psi4's DLPNO-CCSD(T) less its local MP2 in triple zeta, with its normal cut-offs, but for a tight one on pairs and looser ones on triples. The bases are jun-cc-pV(n+d)Z for H, B to F and Al to Cl, cc-pwCVnZ for the d block, and aug-cc-pwCVnZ less its highest diffuse shell for the heavier p block, with core potentials from Cu on. The d block's outer cores and the heavier p block's d shells are correlated, and other cores are frozen. On 14 small reactions of ours, the local approximation was 0.014 eV (0.6% of their mean size) from canonical CCSD(T) on average, and at most 0.04 eV (3%), and bound every complex a little too weakly.", "charges_and_bond_orders": "Charges, Wiberg's bond orders (both in intrinsic atomic orbitals) and frontier levels are ωB97M-V's in SMD. Atoms are numbered by their lines in that point's own structure, and angles are in degrees.", "free_energies": "A free energy adds to each method's energy the zero-point and thermal terms of a rigid rotor and harmonic oscillator, with Grimme's free-rotor entropy for soft modes, at 1 mol/L. Each state is the lowest arrangement that was found for it, with no symmetry number or entropy of conformers, so values are for one bond. Changes of conformer and of hydrogen bonds, the moves of protons away from an intermediate's centre or within the reactants' and products' complexes, and a metal's uptake of water are all taken to be fast.", "barriers_and_rates": "The barrier is the largest rise in free energy along the path, from the separate reactants, their complex, or any intermediate that is reached before that rise's top. B3LYP-D4, with estimated thermal terms, judges which minima off the path are so reached. But where such a minimum seemed deep enough to raise the barrier, and its way in lay within about 30 kJ/mol of that top, ωB97M-V at 25 °C settles it for all methods. Every method's barrier is along the path that is lowest by ωB97M-V, which needn't be its own lowest. Rates are Eyring's, with no tunnelling or recrossing. The continuum is that of pure water at 25 °C at every temperature, which is a rough stand-in for a hot or concentrated bath, and its own entropy is counted in the energy. Bringing molecules together costs a gas's entropy here, so a barrier from the separate reactants probably grows too fast with temperature, by roughly 15 kJ/mol in 100 K, and these rates give no reliable activation energy."}, "known_errors": "These calculations missed their check against measurements, in every method. On 31 measured rates of molecules in water, ωB97M-V's barriers are 13 kJ/mol (17%) off on average, which is over a hundredfold in rate. It orders 49 of 53 clearly different pairs of molecules' rates rightly, but its differences are about as far off as the measured ones are large. Against 19 etch rates of Si, Ge and their compounds, each taken as one site's barrier, it's 27 kJ/mol (30%) off, and orders only 16 of 21 clear pairs rightly, so it doesn't predict selectivities. Its 22 activation energies are 30 kJ/mol (51%) too low on average. No molecule tested an oxidation, fluoride's attack on Si, or any bond of Si or Ge but Si–O, and nothing tested HfO₂, ZrO₂, a low-k film or any III–V compound but AlN. For Si–O bonds, ωB97M-V's barriers are 13 kJ/mol (19%) too high on average for four methylsiloxanes with H₃O⁺ and OH⁻, but 30 (30%) too low against six etch rates of silica. In our own tests, three new searches in place of the one, with an earlier and less thorough way of following them up, moved 102 barriers by 4 kJ/mol (6%) on average, 13 of them by over 10, and by at most 26. Converging and vibrating the structures again in a triple-zeta basis on every atom moved 21 smaller cases' barriers by 1.2 kJ/mol (1.4%) on average, and by at most 4. The forces leave out the grid's response. Adding it, on a finer grid, moved 34 structures' free energies by 0.3 kJ/mol on average (0.4% of a typical barrier), and by at most 3.", "separate_reactants": {"about": "The zero of every level is the cluster alone at 1 mol/L, and the etchant together with its waters at 1 mol/L, each in the continuum. The etchant's waters are arranged as in a further search, for forms with fewer hydrogen bonds, whose softer vibrations lower the free energy. ", "cluster": {"centre": "Si5", "centre's_charge": 1.82, "centre's_neighbours": [{"atoms": "Si5–O8", "group": "O(Si), which leaves", "length_ang": 1.633, "bond_order": 0.73, "charge": -1.01, "hydrogen_bonds_accepted": 0}, {"atoms": "Si5–C2", "group": "C(C)(C)(C)", "length_ang": 1.872, "bond_order": 0.73, "charge": -0.37, "angle_from_the_leaving_atom": 112}, {"atoms": "Si5–O6", "group": "OH", "length_ang": 1.651, "bond_order": 0.75, "charge": -0.91, "hydrogen_bonds_accepted": 0, "angle_from_the_leaving_atom": 103}, {"atoms": "Si5–O7", "group": "OH", "length_ang": 1.649, "bond_order": 0.76, "charge": -0.91, "hydrogen_bonds_accepted": 0, "angle_from_the_leaving_atom": 111}], "highest_filled_eV": -9.953, "lowest_empty_eV": 0.786}, "etchant_with_its_waters": {"molecules": "HF₂⁻ + 3 H₂O", "highest_filled_eV": -11.33, "imaginary_modes_counted_as_real_per_cm": ["52i"]}}, "mechanism": "associative: the centre takes a new group, and the bond breaks afterwards", "lowest_path_found": [{"point": "the reactants' complex", "molecules": "Si₂C₄H₁₄O₃ + HF₂⁻ + 3 H₂O", "free_energy_at_25_C_kJ_per_mol": {"ωB97M-V": 25.4, "PBE0-D3(BJ)": 18.5, "r²SCAN-D4": 14.0, "LC-ωPBE-D3(BJ)": 28.1, "ωB97M-V in C-PCM": 15.6}, "energy_without_thermal_terms_by_ωB97M-V_kJ_per_mol": -50.3, "centre": "Si5", "centre's_charge": 1.8, "centre's_neighbours": [{"atoms": "Si5–O8", "group": "O(Si), which leaves", "length_ang": 1.641, "bond_order": 0.71, "charge": -1.01, "hydrogen_bonds_accepted": 0}, {"atoms": "Si5–C2", "group": "C(C)(C)(C)", "length_ang": 1.877, "bond_order": 0.73, "charge": -0.36, "angle_from_the_leaving_atom": 110}, {"atoms": "Si5–O6", "group": "OH", "length_ang": 1.635, "bond_order": 0.8, "charge": -0.93, "hydrogen_bonds_accepted": 0, "angle_from_the_leaving_atom": 110}, {"atoms": "Si5–O7", "group": "OH", "length_ang": 1.651, "bond_order": 0.73, "charge": -0.91, "hydrogen_bonds_accepted": 1, "angle_from_the_leaving_atom": 105}]}, {"point": "saddle 1", "what": "Between the two ends of its descents, Si5–F11 forms.", "unstable_mode_per_cm": "150i", "that_mode_mostly_changes": ["Si5–F11"], "free_energy_at_25_C_kJ_per_mol": {"ωB97M-V": 80.6, "PBE0-D3(BJ)": 84.3, "r²SCAN-D4": 72.5, "LC-ωPBE-D3(BJ)": 90.0, "ωB97M-V in C-PCM": 74.1}, "energy_without_thermal_terms_by_ωB97M-V_kJ_per_mol": -6.7, "centre": "Si5", "centre's_charge": 1.76, "centre's_neighbours": [{"atoms": "Si5–O8", "group": "O(Si), which leaves", "length_ang": 1.683, "bond_order": 0.64, "charge": -1.02, "hydrogen_bonds_accepted": 0}, {"atoms": "Si5–C2", "group": "C(C)(C)(C)", "length_ang": 1.901, "bond_order": 0.74, "charge": -0.34, "angle_from_the_leaving_atom": 105}, {"atoms": "Si5–O6", "group": "OH", "length_ang": 1.678, "bond_order": 0.71, "charge": -0.88, "hydrogen_bonds_accepted": 1, "angle_from_the_leaving_atom": 96}, {"atoms": "Si5–O7", "group": "OH", "length_ang": 1.677, "bond_order": 0.71, "charge": -0.87, "hydrogen_bonds_accepted": 1, "angle_from_the_leaving_atom": 95}, {"atoms": "Si5–F11", "group": "F", "length_ang": 2.233, "bond_order": 0.21, "charge": -0.7, "hydrogen_bonds_accepted": 1, "angle_from_the_leaving_atom": 167}]}, {"point": "intermediate 1", "what": "an adduct", "molecules": "Si₂C₄H₁₄O₃F⁻ + HF + 3 H₂O", "free_energy_at_25_C_kJ_per_mol": {"ωB97M-V": 66.7, "PBE0-D3(BJ)": 70.1, "r²SCAN-D4": 57.5, "LC-ωPBE-D3(BJ)": 76.6, "ωB97M-V in C-PCM": 63.2}, "energy_without_thermal_terms_by_ωB97M-V_kJ_per_mol": -20.8, "centre": "Si5", "centre's_charge": 1.76, "centre's_neighbours": [{"atoms": "Si5–O8", "group": "O(Si), which leaves", "length_ang": 1.733, "bond_order": 0.57, "charge": -1.04, "hydrogen_bonds_accepted": 0}, {"atoms": "Si5–C2", "group": "C(C)(C)(C)", "length_ang": 1.918, "bond_order": 0.71, "charge": -0.34, "angle_from_the_leaving_atom": 100}, {"atoms": "Si5–O6", "group": "OH", "length_ang": 1.712, "bond_order": 0.66, "charge": -0.86, "hydrogen_bonds_accepted": 1, "angle_from_the_leaving_atom": 90}, {"atoms": "Si5–O7", "group": "OH", "length_ang": 1.704, "bond_order": 0.68, "charge": -0.87, "hydrogen_bonds_accepted": 1, "angle_from_the_leaving_atom": 89}, {"atoms": "Si5–F11", "group": "F", "length_ang": 1.834, "bond_order": 0.4, "charge": -0.64, "hydrogen_bonds_accepted": 1, "angle_from_the_leaving_atom": 170}]}, {"point": "saddle 2", "what": "Between the two ends of its descents, Si5–O8 breaks and H29 moves from F11 to O8.", "unstable_mode_per_cm": "129i", "that_mode_mostly_changes": ["O8–H29", "F11–H29"], "free_energy_at_25_C_kJ_per_mol": {"ωB97M-V": 67.0, "PBE0-D3(BJ)": 74.0, "r²SCAN-D4": 61.1, "LC-ωPBE-D3(BJ)": 76.2, "ωB97M-V in C-PCM": 67.2}, "energy_without_thermal_terms_by_ωB97M-V_kJ_per_mol": -10.3, "centre": "Si5", "centre's_charge": 1.79, "centre's_neighbours": [{"atoms": "Si5–O8", "group": "OH(Si), which leaves", "length_ang": 1.916, "bond_order": 0.4, "charge": -0.92, "hydrogen_bonds_accepted": 0}, {"atoms": "Si5–C2", "group": "C(C)(C)(C)", "length_ang": 1.912, "bond_order": 0.72, "charge": -0.36, "angle_from_the_leaving_atom": 93}, {"atoms": "Si5–O6", "group": "OH", "length_ang": 1.698, "bond_order": 0.67, "charge": -0.84, "hydrogen_bonds_accepted": 2, "angle_from_the_leaving_atom": 88}, {"atoms": "Si5–O7", "group": "OH", "length_ang": 1.683, "bond_order": 0.71, "charge": -0.89, "hydrogen_bonds_accepted": 0, "angle_from_the_leaving_atom": 83}, {"atoms": "Si5–F10", "group": "F", "length_ang": 1.716, "bond_order": 0.5, "charge": -0.65, "hydrogen_bonds_accepted": 0, "angle_from_the_leaving_atom": 169}], "other_changing_bonds": [{"atoms": "O8–H29", "length_ang": 1.198, "bond_order": 0.42}, {"atoms": "F11–H29", "length_ang": 1.146, "bond_order": 0.4}], "other_imaginary_modes_counted_as_real_per_cm": ["34i"]}, {"point": "the products' complex", "molecules": "SiC₄H₁₁O₂F + SiH₄O + F⁻ + 3 H₂O", "free_energy_at_25_C_kJ_per_mol": {"ωB97M-V": 14.7, "PBE0-D3(BJ)": 12.6, "r²SCAN-D4": 3.9, "LC-ωPBE-D3(BJ)": 22.7, "ωB97M-V in C-PCM": 16.2}, "energy_without_thermal_terms_by_ωB97M-V_kJ_per_mol": -59.9, "centre": "Si5", "centre's_charge": 1.86, "centre's_neighbours": [{"atoms": "Si5–O8", "group": "OH(Si), which leaves", "length_ang": 3.683, "bond_order": 0, "charge": -0.91, "hydrogen_bonds_accepted": 1}, {"atoms": "Si5–C2", "group": "C(C)(C)(C)", "length_ang": 1.872, "bond_order": 0.74, "charge": -0.38}, {"atoms": "Si5–O6", "group": "OH", "length_ang": 1.632, "bond_order": 0.79, "charge": -0.91, "hydrogen_bonds_accepted": 1}, {"atoms": "Si5–O7", "group": "OH", "length_ang": 1.632, "bond_order": 0.79, "charge": -0.93, "hydrogen_bonds_accepted": 0}, {"atoms": "Si5–F10", "group": "F", "length_ang": 1.628, "bond_order": 0.61, "charge": -0.59, "hydrogen_bonds_accepted": 0}]}], "barrier": {"at_25_C_kJ_per_mol": {"ωB97M-V": 80.6, "PBE0-D3(BJ)": 84.3, "r²SCAN-D4": 72.5, "LC-ωPBE-D3(BJ)": 90.0, "ωB97M-V in C-PCM": 74.1}, "range_over_the_methods_kJ_per_mol": 17.5, "that_range_as_percent_of_ωB97M-V's_barrier": 22, "by_ωB97M-V_it_runs": "from the separate reactants to saddle 1", "its_parts_by_ωB97M-V_kJ_per_mol": {"energy_in_a_vacuum": -80.4, "the_continuum": 73.6, "zero_point_energy": 19.6, "thermal_enthalpy": -9.2, "minus_T_times_entropy": 77.0}, "the_same_rise_by_the_structures'_B3LYP-D4_kJ_per_mol": 87.7}, "rates": [{"celsius": 25, "barrier_by_ωB97M-V_kJ_per_mol": 80.6, "log10_of_the_rate_per_second_with_1_mol_per_L_of_etchant": {"ωB97M-V": -1.3, "PBE0-D3(BJ)": -2.0, "r²SCAN-D4": 0.1, "LC-ωPBE-D3(BJ)": -3.0, "ωB97M-V in C-PCM": -0.2}, "log10_of_the_dilute_rate_constant_from_the_separate_reactants_by_ωB97M-V_L_per_mol_s": -1.3}, {"celsius": 80, "barrier_by_ωB97M-V_kJ_per_mol": 94.2, "log10_of_the_rate_per_second_with_1_mol_per_L_of_etchant": {"ωB97M-V": -1.1, "PBE0-D3(BJ)": -1.6, "r²SCAN-D4": 0.1, "LC-ωPBE-D3(BJ)": -2.4, "ωB97M-V in C-PCM": -0.1}}], "net_reaction": {"about": "That bond's reaction with the neutral reagent, between separate molecules in the continuum with no explicit water, each at 1 mol/L but for water, which is pure. Against eight measured equilibria, ωB97M-V's net reactions are 28 kJ/mol (109%) too favourable for the four in which HF replaces a borate's OH, and 6 (47%) off on average for the rest. Against the NBS tables (Wagman et al., J. Phys. Chem. Ref. Data 11, Suppl. 2, 1982), ωB97M-V in SMD hydrates a lone HF 14 kJ/mol (43%) too weakly, and a water 4 kJ/mol (16%) too strongly, which by itself makes the side with HF too high.", "smiles": "CC(C)(C)[Si](O)(O)O[SiH3] + F >> CC(C)(C)[Si](O)(O)F + O[SiH3]", "free_energy_at_25_C_kJ_per_mol": {"ωB97M-V": -33.7, "PBE0-D3(BJ)": -32.2, "r²SCAN-D4": -37.5, "LC-ωPBE-D3(BJ)": -30.1, "CCSD(T)": -32.5, "ωB97M-V in C-PCM": -29.9}, "energy_without_thermal_terms_by_ωB97M-V_kJ_per_mol": -25.7}, "other_saddles_or_held_points": {"about": "These are the structures' own B3LYP-D4 energies, with no thermal terms, above the reactants' complex. None is on the paths above.", "list": [{"between": ["intermediate 1", "an adduct"], "is_a_saddle": true, "energy_kJ_per_mol": 63.3, "changing_bonds_ang": ["O–H 1.19", "F–H 1.15"]}, {"between": ["the products' complex", "an adduct"], "is_a_saddle": true, "energy_kJ_per_mol": 63.3, "changing_bonds_ang": ["Si–O 2.18"]}, {"between": ["intermediate 1", "an adduct"], "is_a_saddle": true, "energy_kJ_per_mol": 68.5, "changing_bonds_ang": ["O–H 1.31", "F–H 1.22", "O–H 1.14", "O–H 1.13"]}, {"between": ["the reactants' complex", "an adduct"], "is_a_saddle": true, "energy_kJ_per_mol": 91.8, "changing_bonds_ang": ["Si–F 2.17", "F–H 1.07", "O–H 1.30"]}]}, "starts_in_the_search": 9557, "series": ["Si(OH)₂R–OSiH₃, in which what changes is the group R on the centre", "Si(C(CH₃)₃)(OH)₂–OSiH₃ with each etchant"], "structures_ang": {"the separate cluster": ["C -1.239 -0.983 0.776", "C 0.163 -0.342 0.846", "C 0.080 0.992 1.616", "C 1.131 -1.299 1.576", "Si 0.799 -0.011 -0.883", "O 2.287 0.704 -0.912", "O 0.829 -1.455 -1.679", "O -0.128 1.066 -1.688", "Si -1.577 1.550 -2.287", "H -1.968 -0.327 0.274", "H -1.616 -1.169 1.797", "H -1.225 -1.946 0.243", "H 1.065 1.478 1.702", "H -0.608 1.703 1.130", "H -0.294 0.812 2.639", "H 2.148 -0.879 1.646", "H 0.775 -1.478 2.606", "H 1.200 -2.275 1.072", "H 3.021 0.239 -0.483", "H 1.187 -1.486 -2.579", "H -2.329 0.385 -2.813", "H -1.330 2.518 -3.381", "H -2.370 2.203 -1.218"], "the reactants' complex": ["C 2.817 0.795 -1.436", "C 2.198 -0.201 -0.434", "C 2.980 -0.152 0.895", "C 2.275 -1.627 -1.017", "Si 0.402 0.244 -0.120", "O 0.325 1.765 0.476", "O -0.336 -0.825 0.899", "O -0.459 0.157 -1.514", "Si -1.113 -0.705 -2.743", "F -0.227 -0.424 3.443", "F -1.830 1.163 3.824", "O -3.727 1.097 -0.194", "O -2.039 2.498 1.476", "O -2.968 -1.423 0.532", "H 2.287 0.785 -2.402", "H 3.871 0.529 -1.631", "H 2.800 1.827 -1.050", "H 2.570 -0.855 1.638", "H 2.969 0.856 1.340", "H 4.036 -0.429 0.723", "H 1.841 -2.375 -0.334", "H 1.754 -1.707 -1.985", "H 3.329 -1.906 -1.191", "H -0.553 2.078 0.837", "H -0.243 -0.694 1.885", "H -1.389 -2.099 -2.316", "H -2.380 -0.058 -3.160", "H -0.176 -0.727 -3.893", "H -1.055 0.395 3.653", "H -3.525 0.153 0.028", "H -4.668 1.208 0.007", "H -2.692 2.015 0.913", "H -2.040 2.029 2.341", "H -3.038 -2.118 -0.140", "H -1.997 -1.270 0.648"], "saddle 1": ["C 0.750 -2.421 -1.519", "C 0.880 -0.894 -1.690", "C 0.091 -0.444 -2.936", "C 2.370 -0.561 -1.920", "Si 0.235 0.004 -0.144", "O -0.736 1.348 -0.402", "O 0.029 -0.921 1.239", "O 1.554 0.857 0.461", "Si 2.070 2.399 0.571", "F -3.262 -1.810 3.099", "F -1.748 -0.946 -0.535", "O -3.366 -0.204 1.303", "O -1.970 2.077 2.049", "O -0.202 0.545 3.555", "H 1.336 -2.784 -0.659", "H 1.133 -2.934 -2.419", "H -0.295 -2.726 -1.371", "H 0.477 -0.964 -3.832", "H 0.196 0.638 -3.113", "H -0.980 -0.672 -2.844", "H 2.730 -1.089 -2.821", "H 2.999 -0.875 -1.074", "H 2.533 0.516 -2.079", "H -1.582 1.085 -0.798", "H -0.742 -1.503 1.153", "H 2.044 3.085 -0.748", "H 3.469 2.386 1.068", "H 1.241 3.187 1.521", "H -3.296 -1.125 2.338", "H -2.956 0.640 1.617", "H -2.765 -0.514 0.556", "H -1.353 1.644 2.684", "H -1.491 2.023 1.195", "H 0.649 0.975 3.731", "H -0.041 -0.022 2.762"], "intermediate 1": ["C 1.184 -2.173 -1.848", "C 0.961 -0.647 -1.785", "C 0.054 -0.216 -2.958", "C 2.330 0.033 -1.971", "Si 0.107 -0.194 -0.128", "O -1.068 1.051 -0.107", "O 0.355 -1.197 1.226", "O 1.277 0.905 0.525", "Si 1.597 2.493 0.518", "F -3.744 0.432 2.760", "F -1.293 -1.306 -0.535", "O 0.248 0.192 3.563", "O -1.728 1.672 2.456", "O -3.390 -1.811 1.122", "H 1.855 -2.518 -1.043", "H 1.656 -2.449 -2.808", "H 0.241 -2.732 -1.763", "H 0.523 -0.488 -3.921", "H -0.105 0.875 -2.967", "H -0.932 -0.701 -2.916", "H 2.781 -0.291 -2.927", "H 3.035 -0.227 -1.167", "H 2.248 1.130 -2.007", "H -1.921 0.761 -0.463", "H -0.222 -1.975 1.225", "H 1.214 3.160 -0.757", "H 3.059 2.696 0.710", "H 0.899 3.209 1.621", "H -2.859 0.986 2.637", "H -0.069 -0.398 4.264", "H 0.340 -0.383 2.760", "H -1.016 1.191 2.959", "H -1.482 1.541 1.502", "H -3.505 -1.020 1.684", "H -2.632 -1.599 0.535"], "saddle 2": ["C -1.244 -1.496 0.427", "C 0.290 -1.415 0.567", "C 0.900 -2.469 -0.378", "C 0.678 -1.783 2.015", "Si 0.939 0.343 0.187", "O 0.230 1.173 -1.114", "O 2.042 1.067 1.231", "O -0.356 1.181 1.324", "Si -0.074 1.977 2.757", "F 2.210 -0.105 -0.876", "F -2.271 1.810 0.138", "O 1.806 2.700 -2.803", "O -3.232 0.625 -2.168", "O -0.744 -0.275 -3.252", "H -1.763 -0.855 1.153", "H -1.578 -2.534 0.601", "H -1.579 -1.207 -0.582", "H 0.491 -3.466 -0.135", "H 0.662 -2.263 -1.434", "H 1.994 -2.525 -0.287", "H 0.320 -2.801 2.254", "H 1.770 -1.774 2.162", "H 0.234 -1.096 2.750", "H -0.596 1.650 -0.925", "H 2.966 0.914 0.990", "H -1.420 2.319 3.287", "H 0.614 1.114 3.741", "H 0.677 3.240 2.570", "H -1.377 1.474 0.770", "H 1.268 2.134 -2.204", "H 2.380 2.077 -3.273", "H -2.907 1.022 -1.333", "H -2.423 0.266 -2.590", "H -0.289 0.192 -2.512", "H -0.617 -1.216 -3.057"], "the products' complex": ["C 2.135 -0.388 -0.195", "C 1.615 -1.717 -0.782", "C 1.982 -2.879 0.165", "C 2.264 -1.951 -2.163", "Si -0.245 -1.616 -0.974", "O -0.967 -1.704 0.486", "O -0.780 -0.348 -1.852", "O -0.949 1.975 -0.550", "Si 0.246 3.107 -0.395", "F -0.733 -2.894 -1.857", "F -2.458 1.626 1.441", "O -2.628 4.094 2.375", "O -3.410 -0.724 0.827", "O -0.486 0.195 2.626", "H 1.674 -0.154 0.778", "H 1.945 0.457 -0.876", "H 3.227 -0.450 -0.042", "H 1.613 -3.848 -0.210", "H 1.572 -2.727 1.176", "H 3.080 -2.954 0.256", "H 3.363 -1.971 -2.058", "H 1.953 -2.911 -2.605", "H 2.013 -1.149 -2.875", "H -1.577 1.837 0.233", "H -2.238 4.645 1.681", "H 1.077 3.018 -1.618", "H -0.332 4.472 -0.283", "H 1.084 2.851 0.803", "H -0.835 0.537 -1.400", "H -3.920 -0.659 0.006", "H -2.576 3.171 2.020", "H -1.917 -1.396 0.573", "H -3.139 0.209 1.045", "H -1.200 0.773 2.273", "H -0.451 -0.528 1.970"]}, "run_times": ["search by a learned potential (OrbMol-v2) plus a model of solvation (35 atoms): 892 s on 32 vCPUs (AMD EPYC).", "convergence of saddles, with the descents to their ends, by B3LYP-D4 in C-PCM water, in PySCF, 6 runs (35 atoms): 480 to 1,661 s each on 16 vCPUs (AMD EPYC, Intel Xeon).", "relaxation of the lowest candidates by B3LYP-D4 in C-PCM water, in PySCF, 3 runs (35 atoms): 587 to 619 s each on 16 vCPUs (AMD EPYC, Intel Xeon).", "vibrations by B3LYP-D4 in C-PCM water, in PySCF, 5 runs (35 atoms): 918 to 1,853 s each on 32 vCPUs (AMD EPYC, Intel Xeon).", "def2-TZVPD single points in PySCF, in four functionals in SMD water, and in ωB97M-V also in C-PCM and a vacuum, 7 runs (35 atoms): 767 to 1,408 s each on 8 vCPUs (AMD EPYC, Intel Xeon).", "search by a learned potential (OrbMol-v2) plus a model of solvation, 3 runs (12 to 23 atoms): 190 to 444 s each on 16 vCPUs (AMD EPYC).", "relaxation of the lowest candidates by B3LYP-D4 in C-PCM water, in PySCF (23 atoms): 239 s on 8 vCPUs (AMD EPYC).", "vibrations by B3LYP-D4 in C-PCM water, in PySCF, 2 runs (19 to 23 atoms): 130 to 522 s each on 16 vCPUs (AMD EPYC).", "relaxation of the lowest candidates by B3LYP-D4 in C-PCM water, in PySCF, 4 runs (2 to 19 atoms): 12 to 179 s each on 4 vCPUs (AMD EPYC).", "vibrations by B3LYP-D4 in C-PCM water, in PySCF, 3 runs (2 to 12 atoms): 7 to 189 s each on 4 vCPUs (AMD EPYC).", "search by a learned potential (OrbMol-v2) plus a model of solvation, 2 runs (2 to 6 atoms): 11 to 18 s each on 4 vCPUs (AMD EPYC).", "def2-TZVPD single points in PySCF, in four functionals in SMD water, and in ωB97M-V also in C-PCM and a vacuum, 5 runs (2 to 23 atoms): 11 to 569 s each on 4 vCPUs (AMD EPYC, Intel Xeon)."]}